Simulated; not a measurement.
{"formula": "SrPdTeO6", "space_group": "P312", "property": "infrared spectrum", "method": {"name": "r²SCAN, from the harmonic vibrations at Γ and the Born charges", "program": "dft", "known_error": "In our tests of r²SCAN on 200 measured infrared and Raman lines of 41 crystals, half of the frequencies were within 1.6% and nine in ten within 7%, soft ones worst, but no intensity was compared with a measurement."}, "notes": ["By symmetry, the optical modes are 3A1, seen in Raman spectra alone; 5A2, seen in infrared spectra alone; and 8E, seen in both Raman and infrared spectra.", "Only a few kinds of bond are examined in naming a mode's motion, so it may also stretch others.", "The lines are at their harmonic, transverse frequencies. Stability away from Γ wasn't calculated. Intensities are areas, averaged over directions and for a mole of the formula as it's written. A relative one has the largest as 100, and is null where symmetry forbids the line. Brackets give the direction of the field that is absorbed. Only the main shares of the kinetic energy are given.", "The values leave out spin–orbit coupling.", "The remaining notes are on the crystal's structure and ground state.", "In our tests on compounds of Rh, Ir, Pd, Pt or Au with oxygen or a halogen, the gap in r²SCAN was typically 30 to 50% narrower than HSE06's, which may itself be too wide."], "structure": {"cell": {"a": 5.193, "c": 5.425}, "sites": [["Sr", "1a", 0, 0, 0], ["Pd", "1d", "1/3", "2/3", 0.5], ["Te", "1f", "2/3", "1/3", 0.5], ["O", "6l", 0.3756, 0.0094, 0.7004]], "relaxed_in": "r²SCAN", "starting_structure": "a calculated one, made by putting other elements into a structure from the Materials Project or the Crystallography Open Database and relaxing it with the learned potential PET-OMat"}, "values": {"infrared_active_lines": 13, "strongest_line_cm-1": 501, "its_intensity_km_per_mol": 2909, "total_intensity_km_per_mol": 4924, "highest_polar_longitudinal_frequency_cm-1": 690, "lines": [{"frequency_cm-1": 127, "symmetry": "E (⊥ c)", "relative_intensity": 6, "raman_active": true, "kinetic_energy": "Sr 78%"}, {"frequency_cm-1": 142, "symmetry": "A2 (∥ c)", "relative_intensity": 5, "raman_active": false, "kinetic_energy": "Sr 62%, O 27%"}, {"frequency_cm-1": 201, "symmetry": "A2 (∥ c)", "relative_intensity": 0, "raman_active": false, "kinetic_energy": "Te 52%, Pd 37%"}, {"frequency_cm-1": 225, "symmetry": "E (⊥ c)", "relative_intensity": 2, "raman_active": true, "kinetic_energy": "O 97%"}, {"frequency_cm-1": 255, "symmetry": "A2 (∥ c)", "relative_intensity": 1, "raman_active": false, "kinetic_energy": "O 76%"}, {"frequency_cm-1": 316, "symmetry": "E (⊥ c)", "relative_intensity": 16, "raman_active": true, "kinetic_energy": "O 53%, Te 39%"}, {"frequency_cm-1": 324, "symmetry": "A1", "relative_intensity": null, "raman_active": true, "kinetic_energy": "O 100%"}, {"frequency_cm-1": 329, "symmetry": "E (⊥ c)", "relative_intensity": 0, "raman_active": true, "kinetic_energy": "O 49%, Pd 39%"}, {"frequency_cm-1": 501, "symmetry": "E (⊥ c)", "relative_intensity": 100, "raman_active": true, "kinetic_energy": "O 83%, Pd 16%", "motion": "stretches Pd–O"}, {"frequency_cm-1": 557, "symmetry": "E (⊥ c)", "relative_intensity": 0, "raman_active": true, "kinetic_energy": "O 99%", "motion": "stretches Pd–O"}, {"frequency_cm-1": 565, "symmetry": "A2 (∥ c)", "relative_intensity": 0, "raman_active": false, "kinetic_energy": "O 92%", "motion": "stretches Pd–O and Te–O"}, {"frequency_cm-1": 585, "symmetry": "E (⊥ c)", "relative_intensity": 12, "raman_active": true, "kinetic_energy": "O 96%", "motion": "stretches Te–O"}, {"frequency_cm-1": 587, "symmetry": "A1", "relative_intensity": null, "raman_active": true, "kinetic_energy": "O 100%", "motion": "stretches Pd–O"}, {"frequency_cm-1": 623, "symmetry": "A2 (∥ c)", "relative_intensity": 20, "raman_active": false, "kinetic_energy": "O 76%", "motion": "stretches Te–O and Pd–O"}, {"frequency_cm-1": 672, "symmetry": "E (⊥ c)", "relative_intensity": 7, "raman_active": true, "kinetic_energy": "O 94%", "motion": "stretches Te–O"}, {"frequency_cm-1": 677, "symmetry": "A1", "relative_intensity": null, "raman_active": true, "kinetic_energy": "O 100%", "motion": "stretches Te–O"}]}, "ground_state": {"method": "r²SCAN", "program": "dft", "energy_above_hull_meV_per_atom": 0, "magnetic_order": "none"}, "notes_on_the_results": {"notes": ["The Born charges, as means over directions and each element's atoms, are 2.85 for Sr, 2.59 for Pd, 4.69 for Te and −1.69 for O. A line's dipole needn't follow from the mean Born charges, since their principal values run from 1.33 to 3.22 for Pd, from 2.15 to 5.96 for Te and from −2.68 to −0.78 for O."]}, "run_times": {"this_property": ["r²SCAN DFPT Γ-point phonons, permittivity and Born charges with their ground state (9 atoms, 150 k-points, further k-points of its own for the field's response): 21 s on 16 vCPUs (AMD EPYC)."]}}